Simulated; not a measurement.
{"formula": "Hf4CoGe", "space_group": "I422", "property": "relaxed structure and formation energy", "method": {"name": "r²SCAN", "program": "dft", "known_error": "On magnetic metals in our tests, it missed measured formation enthalpies by 0.08 eV per atom and volumes by 2% on average. Its competing phases and elements may have used any of our builds. Put on one zero, their energies agreed within 0.13 meV per atom in nine of ten, but about one magnetic run in fifty ended in another state."}, "notes": ["A learned potential took the relaxation's first steps, and DFT finished it. No distortion of lower symmetry was looked for, except any that an order of spins or orbitals brings, so the crystal may be unstable against one.", "The values with spin–orbit coupling rest on a further run, with no atom moved and the spins started along c. All the others leave it out.", "The hull is built from a list of measured and predicted phases of these elements, in the same method. Most of those were relaxed by a learned potential and then loosely by DFT, which in a few left the potential's cell as it was.", "In our tests the cohesive energies of 22 transition metals missed by 0.4 eV per atom on average, and a compound carries its elements' errors in proportion.", "The states at the Fermi level are averaged over about 0.1 eV.", "The formation energy is relative to hcp Hf, ferromagnetic fcc Co (lower in r²SCAN than its usual form) and diamond Ge.", "r²SCAN puts the magnetic metals Cr, Fe and Co too low in energy beside many of their compounds, so one that has been made can seem unstable, most of all where that element is among its competing phases. In our tests, the formation energies of CoSb, Co₂P, Zr₂Co, HfCo₂, FeGe, FeSi and Cr₃Si lay about 0.1 to 0.2 eV per atom above measured ones, but those of Pt's alloys with Cr or Fe (CrPt₃, FePt, FePt₃ and Fe₃Pt) lay about as far below.", "r²SCAN can give a metal moments that are too large, or that the real one lacks, and can choose the wrong order."], "values": {"formation_energy_eV_per_atom": -0.414, "energy_above_hull_meV_per_atom": 82, "cohesive_energy_eV_per_atom": 6.09, "band_gap_eV": 0.0, "states_at_fermi_level_per_eV_per_atom": 0.69, "unenhanced_sommerfeld_coefficient_mJ_per_K2_per_mol_of_atoms": 1.62, "density_g_per_cm3": 12.55, "volume_Å3_per_atom": 18.65, "magnetic_order": "antiferromagnetic", "kind_of_order_is_decided_in_this_method": true, "net_moment_μB_per_formula_unit": 0.0, "formation_energy_with_spin_orbit_eV_per_atom": -0.419, "band_gap_with_spin_orbit_eV": 0.0, "states_at_fermi_level_with_spin_orbit_per_eV_per_atom": 0.7, "dimensions_of_bonding": 3, "is_polar": false, "nearest_neighbours_Å": {"Co–Ge": 2.69, "Hf–Ge": 2.77}, "neighbours": {"Hf": "2 Ge at 2.77 Å, 2 Co at 2.77 Å and 11 Hf at 2.95 to 3.42 Å", "Co": "2 Ge at 2.69 Å and 8 Hf at 2.77 Å", "Ge": "2 Co at 2.69 Å and 8 Hf at 2.77 Å"}, "lowest_mixture_of_other_formulas": [{"formula": "Hf2Ge", "space_group": "I4/mcm", "share_of_atoms": 0.5, "formation_energy_eV_per_atom": -0.718, "structure_is_from": "the Materials Project"}, {"formula": "HfCo", "space_group": "Pm-3m", "share_of_atoms": 0.333, "formation_energy_eV_per_atom": -0.412, "structure_is_from": "the Materials Project"}, {"formula": "Hf", "share_of_atoms": 0.167}], "energy_above_that_mixture_meV_per_atom": 82}, "structure": {"cell": {"a": 6.449, "c": 5.38}, "sites": [["Hf", "8j", 0.1616, 0.6616, 0.25], ["Co", "2a", 0, 0, 0], ["Ge", "2b", 0, 0, 0.5]], "relaxed_in": "r²SCAN", "before_relaxation": {"source": "a calculated one from the Open Quantum Materials Database", "space_group": "I422", "cell": {"a": 6.483, "c": 5.309}, "sites": [["Hf", "8j", 0.1611, 0.6611, 0.25], ["Co", "2a", 0, 0, 0], ["Ge", "2b", 0, 0, 0.5]]}}, "notes_on_the_results": {"notes": ["Another structure of this formula, one from Alexandria in space group P4/mcc, lies 13 meV per atom below the crystal. That structure has a formation energy of −0.427 eV per atom and 18.6 Å³ per atom, and is listed with 12 atoms in its primitive cell. On its own mesh of k-points, that structure's gap is zero in r²SCAN."]}, "run_times": {"relaxation_and_ground_state": ["The learned potential PET-OMat, first guess at the structure, which DFT may not use (6 atoms): 7 s on 4 vCPUs (AMD EPYC).", "r²SCAN single point, 8 runs: from 14 s (6 atoms, 7×7×7 k-mesh, light settings) to 82 s (12 atoms, 144 k-points, spin-polarised, light settings) on 4 vCPUs (Intel Xeon), summing to 4.9 min.", "r²SCAN single point, 5 runs (spin-polarised): from 14 s (12 atoms, 180 k-points, light settings) to 77 s (24 atoms, 192 k-points) on 16 vCPUs, summing to 3.5 min.", "r²SCAN relaxation, 3 runs (spin-polarised): from 13 s (6 atoms, 7×7×7 k-mesh, 5 steps) to 2.5 min (24 atoms, 5×5×5 k-mesh, 6 steps) on 16 vCPUs (Intel Xeon), summing to 3.7 min.", "r²SCAN single point with band energies (24 atoms, 192 k-points, bands at 59 k-points, spin-polarised): 94 s on 16 vCPUs (AMD EPYC).", "r²SCAN single point with density of states (24 atoms, 75 k-points, 600-point k-mesh for the density of states, spin-polarised): 1.9 min on 16 vCPUs (Intel Xeon).", "r²SCAN+SOC single point with density of states (24 atoms, 75 k-points, 600-point k-mesh for the density of states): 5.0 min on 16 vCPUs (Intel Xeon).", "Together these used 4.5 vCPU-hours."]}}